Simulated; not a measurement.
{"property": "adsorption energy", "adsorbate": "iPrOH", "adsorbate_name": "isopropanol", "adsorbate_formula": "C3H8O", "surface": "bare anatase TiO₂(101)", "series": ["Adsorption of water and the alcohols, ROH, on bare anatase TiO₂(101), changing the group R", "Adsorption of iPrOH on bare oxides, changing the oxide"], "definition": "The energy of the slab with one adsorbate, less those of the relaxed clean slab and the free adsorbate, so that a negative one means binding. It has no zero-point, thermal or spin–orbit term.", "method": "Plane-wave PAW DFT, with a dipole correction and Gaussian smearing of 0.01 eV, extrapolated to none. r²SCAN+rVV10 relaxed the slabs at a cutoff of 570 eV with the Γ point. rev-vdW-DF2, RPBE-D3, HSE06-D3 and ωB97M-V are self-consistent single points on those structures, at 510 eV (570 for ωB97M-V). D3 is the dftd3 library's, with zero damping for RPBE and Becke–Johnson damping for HSE06. The free adsorbate is in a box, at Γ, relaxed from a conformer that the learned potential OrbMol chose. The DFT code's cutoffs are the middle of a smooth edge, and its single points have its search for lower electronic states. The slab's runs have no spin, and that with the adsorbate was tested for a magnetic state.", "slab": "The slab was cut from the bulk crystal, with 4 corrugated layers, of which the lowest is held. Its back is bare and relaxed. Its cell has 96 O and 48 Ti, and one adsorbate on one side, which is 0.86 per nm².", "search": "The learned potential PET-MAD with D3 and another learned potential proposed poses from 240 starts and 48 further moves. DFT took a few steps in 10 trials, and went on to relax 4. The search was for the whole molecule, and didn't look for its reactions, whose products may lie much lower. Starts were put in contact, so a barrier may lie between the gas and a structure here.", "known_errors": "Against 25 measured energies of small molecules on bare MgO, TiO₂ and ZnO, r²SCAN+rVV10 passed our check. It missed them by 0.12 eV on average (20% of their mean), always binding too strongly, and changes between like cases by 0.08 eV (23%). The other methods' errors in the energies were 9% in rev-vdW-DF2, 17% in RPBE-D3, 24% in HSE06-D3 and 19% in ωB97M-V. In 76 adsorptions of molecules on silicon and, less often, its oxide and nitride, mostly weak ones, the mean differences from our values corrected to CCSD(T) were 8% (0.05 eV) for r²SCAN+rVV10, 10% for rev-vdW-DF2, 12% for ωB97M-V, 15% for RPBE-D3 and 17% for HSE06-D3. In 70 random cases, two searches that were at least as thorough as this one differed by over 0.05 eV in five (by up to 1.2 eV, or about 50%), and in a sixth only one of them found a minimum with the molecule whole. So a lower structure is missed in a few per cent or more. In 25 cases, 1.3 to 2 times the area moved the energy by 0.02 eV on average (1%), and 0.19 at most. In 27 cases on nine crystalline faces, a slab half as thick again moved it by 0.01 eV on average (1%) and 0.08 at most, but on rutile TiO₂(110) the thickness moved it by up to 0.3 eV (12%).", "adsorption_energy_eV": {"r²SCAN+rVV10": -1.29, "rev-vdW-DF2": -1.12, "RPBE-D3": -1.08, "HSE06-D3": -1.26, "ωB97M-V": -1.3}, "agreement": "The 5 functionals agree on the sign. They span 0.22 eV, or 17% of r²SCAN+rVV10's value.", "log10_of_the_desorption_rate_per_s": {"about": "Only an estimate, which takes the binding energy for the barrier. Its prefactor of 1e16 per second is assumed, and could be off by two or three powers of ten. Each 0.1 eV of error in the energy is about another, and r²SCAN+rVV10 mostly binds too strongly, so the true rate is probably higher, and may lie outside the range. A reaction may come first.", "150 °C": {"r²SCAN+rVV10": 1, "range_over_the_functionals": [1, 3]}, "300 °C": {"r²SCAN+rVV10": 5, "range_over_the_functionals": [5, 7]}}, "in_r²SCAN+rVV10": {"geometry": {"about": "A bond here is a distance within 0.4 Å of the sum of two covalent radii, or 0.3 Å with H.", "binding": "Its O is bonded to 1 Ti of the surface. It donates 1 hydrogen bond.", "bonds_to_the_surface": {"adsorbate O (which had bonds to 1 C and 1 H) to surface Ti (which had bonds to 5 O)": {"ang": [2.2], "bond_index_ICOBI": [0.28]}}, "hydrogen_bonds_ang": [{"adsorbate O–H···O": 2.3}], "height_of_its_lowest_O_over_the_outermost_O_ang": 1.21, "its_most_changed_bonds_free_and_adsorbed_ang": {"C–O": [[1.432, 1.464]], "O–H": [[0.961, 0.972]]}, "angles_free_and_adsorbed_deg": {"at its bonded O": [[108.0], [108.5]]}, "largest_move_in_the_slab_but_for_H_ang": {"Ti": 0.16}, "shortest_distance_to_its_periodic_images_ang": 6.51}, "parts_of_the_energy_eV": {"straining_the_slab": 0.23, "straining_the_adsorbate": 0.04, "joining_the_two_in_those_shapes": -1.56}, "rVV10's_term_within_the_whole_eV": -0.29, "bader_charges_e": {"net_on_the_adsorbate's_atoms": 0.07, "at_its_closest_bonds_before_and_after": {"adsorbate O (which had bonds to 1 C and 1 H)": [-1.11, -1.16], "surface Ti (which had bonds to 5 O)": [2.29, 2.34]}}, "dipole_of_the_free_adsorbate_debye": 1.6, "shift_of_the_vacuum_level_on_adsorption_eV": -0.7, "other_relaxed_structures": [{"binding": "Its O is bonded to 1 Ti of the surface.", "closest_bonds": ["adsorbate O (which had bonds to 1 C and 1 H) to surface Ti (which had bonds to 5 O), 2.19 Å"], "energy_from_the_same_zero_eV": -1.25}], "structure": {"about": "In Å, from the slab's nearest atom, with z along the outward normal.", "cell_ang": [[11.325, 0.0, 0.0], [0.0, 10.247, 0.0], [0.0, 0.0, 34.0]], "adsorbate": ["C -1.35 0.16 3.40", "C -0.98 -1.22 2.90", "C -0.49 -2.15 3.99", "O 0.09 -1.05 1.93", "H -0.49 0.63 3.88", "H -1.69 0.80 2.59", "H -2.16 0.08 4.13", "H -1.83 -1.68 2.38", "H -0.21 -3.12 3.57", "H 0.37 -1.72 4.51", "H -1.29 -2.32 4.71", "H 0.51 -1.92 1.78"], "nearest_atoms_of_the_slab": ["Ti 0.00 0.00 0.00", "O 1.81 -3.46 0.69", "O -1.85 -3.48 0.68", "O 0.00 -1.92 -0.78", "O -0.01 1.65 0.77", "O -1.91 -0.49 0.04", "O 1.91 -0.49 0.01", "O -3.77 1.61 0.71", "Ti 1.88 -2.31 -0.78", "Ti -1.88 -2.31 -0.75", "Ti -3.79 0.01 -0.17", "O -3.78 -1.94 -0.73"]}}, "orbital_levels_from_the_vacuum_eV": {"about": "A thin slab's edges differ from a thick crystal's, and may be those of either face. An empty level within 1.2 eV of the vacuum is left out.", "r²SCAN+rVV10": {"clean_slab_over_the_whole_zone": {"highest_filled": -7.73, "lowest_empty": -4.96}, "free_adsorbate": {"highest_filled": -6.49}, "clean_slab_on_the_mesh": {"highest_filled": -7.85, "lowest_empty": -4.96}, "with_the_adsorbate_on_the_mesh": {"highest_filled": -7.14, "lowest_empty": -4.27, "shares_of_those_on_the_adsorbate": [0.02, 0.0]}}, "HSE06": {"clean_slab_over_the_whole_zone": {"highest_filled": -8.46, "lowest_empty": -4.55}, "free_adsorbate": {"highest_filled": -7.42}, "clean_slab_on_the_mesh": {"highest_filled": -8.58, "lowest_empty": -4.55}, "with_the_adsorbate_on_the_mesh": {"highest_filled": -7.88, "lowest_empty": -3.86, "shares_of_those_on_the_adsorbate": [0.01, 0.0]}}}, "runs_below": "They are those on the slab with its adsorbate, and any that ran out of memory. The references' had like inputs, and are left out with their warnings. The first steps were stopped after six on purpose, which the DFT code can call a failure.", "run_times": ["relaxations with a learned potential, and not DFT (156 atoms): 44 s on one shared H100.", "search for poses with the learned potential PET-MAD-S 1.6.0 and D3 (156 atoms): 2,171 s on 16 vCPUs (AMD EPYC).", "r²SCAN+rVV10 first steps from several poses in the DFT code, 3 runs (156 atoms): 244 to 444 s each on 8 vCPUs (AMD EPYC).", "r²SCAN+rVV10 relaxation, 4 runs (156 atoms): 57 to 435 s each on 8 vCPUs (AMD EPYC).", "r²SCAN+rVV10 single point, 2 runs (156 atoms): 315 to 372 s each on 8 vCPUs (AMD EPYC).", "rev-vdW-DF2 and RPBE single points (156 atoms): 81 s on 8 vCPUs (AMD EPYC).", "HSE06 single point (156 atoms): 16 s on one H200.", "ωB97M-V single point (156 atoms): 35 s on one H200."]}